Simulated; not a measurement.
{"formula": "CdF2", "space_group": "Fm-3m", "property": "the electronic and static permittivities, Born charges and optical vibrations at Γ", "method": {"name": "the dielectric response, starting from the crystal as relaxed in HSE06", "program": "our DFT code", "run_in": "HSE06", "as_run": ["Our DFT code calculated the response to a field and the vibrations at Γ by perturbation theory in HSE06, for the relaxed crystal."], "by_quantity": ["birefringence: HSE06, of the electrons alone, at long wavelengths; in size", "refractive index: HSE06, of the electrons alone, at long wavelengths"], "in_general": "Perturbation theory gives the electronic permittivity and, except in most magnets, the Born charges. Where it can't take the ground state's functional, another stands in. Harmonic vibrations give the ions' part. Against measurements, r²SCAN's electronic permittivity was typically 5% off (HSE06's 2%), at worst 31% high or 66% low, and the top frequency 3%. Across 120 crystals, r²SCAN's static permittivity was typically 4% off below 20, and 21% above. Our DFT code gives the electrons' response and force constants. A repeat uses VASP. Our own scripts take slopes where runs give only forces or Berry phases, impose symmetry and sum rules, find the modes, and apply Gonze and Lee's formulas."}, "notes": ["Our DFT code calculated the response to a field and the vibrations at Γ by perturbation theory in HSE06, for the relaxed crystal."], "structure": {"cell": {"a": 5.418}, "sites": [["Cd", "4a", 0, 0, 0], ["F", "8c", 0.25, 0.25, 0.25]], "relaxed_in": "HSE06", "starting_structure": "a measured one from the Crystallography Open Database"}, "values": {"electronic_permittivity": 2.51, "static_permittivity": 9.0, "refractive_index": 1.584, "birefringence": 0, "lowest_optical_vibration_at_Γ_in_cm⁻¹": 203, "highest_vibration_at_Γ_without_the_longitudinal_shift_in_cm⁻¹": 300, "highest_vibration_at_Γ_with_the_longitudinal_shift_in_cm⁻¹": 383}, "notes_on_the_results": {"notes": ["Electronic permittivity ε∞, with the ions held: 2.51. Well below the gap and above the vibrations, the mean gives a refractive index of 1.584.", "Born charges in e, as means over directions: Cd +2.46, F −1.23.", "Static permittivity, with the ions free and the cell held: 8.96. The ions' part comes from the vibration at 203 cm⁻¹, whose kinetic energy is 75% F and 25% Cd.", "Optical vibrations at Γ, without the longitudinal shift, in cm⁻¹: 203* (×3), 300 (×3). Those marked * are infrared-active. The lowest one's kinetic energy is 75% F and 25% Cd, and the highest one's 100% F. With the field that a long polar wave brings, the highest frequency in any direction is 383 cm⁻¹, and that vibration's kinetic energy is 75% F and 25% Cd."]}, "run_times": {"this_calculation": ["Our DFT code, HSE06 DFPT Γ-point phonons with their ground state (3 atoms, 6×6×6 k-mesh): 51 s on 16 vCPUs (Intel Xeon).", "Our DFT code, HSE06 single point (3 atoms, 4×4×4 k-mesh): 2 s on 16 vCPUs (Intel Xeon).", "Our DFT code, HSE06 DFPT permittivity and Born charges with their ground state (3 atoms, 4×4×4 k-mesh, 4×4×4 k-mesh for the field's response in a reduced basis, 4×4×4 k-mesh for the exact exchange in that response): 2.8 min on 16 vCPUs (Intel Xeon).", "Together these used 59 vCPU-minutes."]}}